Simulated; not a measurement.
{"formula": "Ti2Nb3Zn3", "space_group": "Pmmm", "property": "magnetic ground state among collinear orders", "method": {"name": "r²SCAN", "program": "dft", "known_error": "On metals with no moment on V to Ni or in an f shell in our tests, it told rightly whether a magnet has a net moment or is an antiferromagnet in 4 of 7, gave moments to 7 of 18 that have no magnetic order, and made weak magnets' moments several times too large. Its competing phases and elements may have used any of our builds. Put on one zero, their energies agreed within 0.13 meV per atom in nine of ten, but about one magnetic run in fifty ended in another state."}, "notes": ["The moments are spins alone, and a site's is that within a sphere whose radius is about 0.4 of its atom's shortest bond."], "caution": "Some of these results are doubtful; see the notes after them.", "values": {"magnetic_order": "antiferromagnetic", "kind_of_order_is_decided_in_this_method": false, "net_moment_μB_per_formula_unit": 0.0, "site_moments_μB": {"Ti": [0.23, -0.23]}, "list_of_orders": [{"order": "the ground state's order (spins opposed in all of the Ti–Ti pairs at 3.98 Å)", "energy_meV_per_magnetic_atom": -2.5}, {"order": "no moments", "energy_meV_per_magnetic_atom": 0}]}, "structure": {"cell": {"a": 3.871, "b": 4.11, "c": 8.111}, "sites": [["Ti", "2q", 0, 0, 0.2546], ["Nb", "1e", 0, 0.5, 0], ["Nb", "2t", 0.5, 0.5, 0.2573], ["Zn", "1b", 0.5, 0, 0], ["Zn", "1d", 0.5, 0, 0.5], ["Zn", "1g", 0, 0.5, 0.5]], "relaxed_in": "r²SCAN", "starting_structure": "a calculated one from the Alexandria database"}, "ground_state": {"method": "r²SCAN", "program": "dft", "energy_above_hull_meV_per_atom": 61}, "notes_on_the_results": {"notes": ["By their coarse meshes of k-points, the list's energies can be several meV off.", "The magnetic order is undecided, since the lowest states are too close to rank with confidence. The values are for one of them. Spins are parallel out to 3.87 Å, and opposed in all of the Ti–Ti pairs at 3.98 Å and in all at 4.11 Å. The spins form alternating (012) layers, 2.9 Å apart. Only some starts reach its moments, and DFT often gives such a metal moments that the real one lacks, so this one's may not be real.", "This is the lowest state found from 18 collinear starts. The list's distances and energies, per Ti, are from rougher runs with fewer k-points, on the structure relaxed from parallel spins. With the two compared states relaxed and with the full k-points, this state lies 1.3 meV per Ti below the state without moments."]}}